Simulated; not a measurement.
{"formula": "Sr5Si2N6", "space_group": "C2/c", "property": "infrared spectrum", "method": {"name": "r²SCAN, from the harmonic vibrations at Γ and the Born charges", "program": "dft", "known_error": "In our tests of r²SCAN on 200 measured infrared and Raman lines of 41 crystals, half of the frequencies were within 1.6% and nine in ten within 7%, soft ones worst, but no intensity was compared with a measurement."}, "notes": ["By symmetry, the optical modes are 19Ag + 20Bg, seen in Raman spectra alone; and 18Au + 18Bu, seen in infrared spectra alone.", "Only a few kinds of bond are examined in naming a mode's motion, so it may also stretch others.", "The lines are at their harmonic, transverse frequencies. Stability away from Γ wasn't calculated. Intensities are areas, averaged over directions and for a mole of the formula as it's written. A relative one has the largest as 100, and is null where symmetry forbids the line. Brackets give the direction of the field that is absorbed. Only the main shares of the kinetic energy are given.", "The remaining notes are on the crystal's structure and ground state.", "The gap in r²SCAN is typically 20 to 30% too narrow, by our tests."], "caution": "The crystal's structure or ground state is in some doubt; see the notes after the results.", "structure": {"cell": {"a": 10.138, "b": 6.47, "c": 13.371, "beta": 100.31}, "sites": [["Sr", "4e", 0, 0.1136, 0.25], ["Sr", "8f", 0.0596, 0.2359, 0.9955], ["Sr", "8f", 0.155, 0.4233, 0.7145], ["Si", "8f", 0.2247, 0.3649, 0.4258], ["N", "8f", 0.0653, 0.4485, 0.3745], ["N", "8f", 0.1525, 0.055, 0.6437], ["N", "8f", 0.2226, 0.083, 0.4416]], "relaxed_in": "r²SCAN", "starting_structure": "a calculated one from the Materials Project"}, "values": {"infrared_active_lines": 36, "strongest_line_cm-1": 806, "its_intensity_km_per_mol": 2355, "total_intensity_km_per_mol": 12848, "highest_polar_longitudinal_frequency_cm-1": 889, "lines": [{"frequency_cm-1": 50, "symmetry": "Au (∥ b)", "relative_intensity": 1, "raman_active": false, "kinetic_energy": "Sr 95%"}, {"frequency_cm-1": 57, "symmetry": "Bu (⊥ b)", "relative_intensity": 3, "raman_active": false, "kinetic_energy": "Sr 92%"}, {"frequency_cm-1": 58, "symmetry": "Bg", "relative_intensity": null, "raman_active": true, "kinetic_energy": "Sr 94%"}, {"frequency_cm-1": 71, "symmetry": "Ag", "relative_intensity": null, "raman_active": true, "kinetic_energy": "Sr 93%"}, {"frequency_cm-1": 73, "symmetry": "Bu (⊥ b)", "relative_intensity": 5, "raman_active": false, "kinetic_energy": "Sr 91%"}, {"frequency_cm-1": 83, "symmetry": "Bu (⊥ b)", "relative_intensity": 12, "raman_active": false, "kinetic_energy": "Sr 68%, N 22%"}, {"frequency_cm-1": 84, "symmetry": "Bg", "relative_intensity": null, "raman_active": true, "kinetic_energy": "Sr 80%, N 17%"}, {"frequency_cm-1": 99, "symmetry": "Ag", "relative_intensity": null, "raman_active": true, "kinetic_energy": "Sr 92%"}, {"frequency_cm-1": 100, "symmetry": "Au (∥ b)", "relative_intensity": 2, "raman_active": false, "kinetic_energy": "Sr 94%"}, {"frequency_cm-1": 109, "symmetry": "Bg", "relative_intensity": null, "raman_active": true, "kinetic_energy": "Sr 98%"}, {"frequency_cm-1": 113, "symmetry": "Ag", "relative_intensity": null, "raman_active": true, "kinetic_energy": "Sr 99%"}, {"frequency_cm-1": 119, "symmetry": "Au (∥ b)", "relative_intensity": 3, "raman_active": false, "kinetic_energy": "Sr 74%, N 16%"}, {"frequency_cm-1": 120, "symmetry": "Bg", "relative_intensity": null, "raman_active": true, "kinetic_energy": "Sr 92%"}, {"frequency_cm-1": 126, "symmetry": "Bg", "relative_intensity": null, "raman_active": true, "kinetic_energy": "Sr 91%"}, {"frequency_cm-1": 127, "symmetry": "Au (∥ b)", "relative_intensity": 0, "raman_active": false, "kinetic_energy": "Sr 58%, N 30%"}, {"frequency_cm-1": 135, "symmetry": "Ag", "relative_intensity": null, "raman_active": true, "kinetic_energy": "Sr 89%"}, {"frequency_cm-1": 137, "symmetry": "Bu (⊥ b)", "relative_intensity": 2, "raman_active": false, "kinetic_energy": "Sr 95%"}, {"frequency_cm-1": 145, "symmetry": "Bg", "relative_intensity": null, "raman_active": true, "kinetic_energy": "Sr 93%"}, {"frequency_cm-1": 146, "symmetry": "Au (∥ b)", "relative_intensity": 0, "raman_active": false, "kinetic_energy": "Sr 95%"}, {"frequency_cm-1": 156, "symmetry": "Ag", "relative_intensity": null, "raman_active": true, "kinetic_energy": "Sr 95%"}, {"frequency_cm-1": 162, "symmetry": "Bu (⊥ b)", "relative_intensity": 0, "raman_active": false, "kinetic_energy": "Sr 55%, N 27%, Si 19%"}, {"frequency_cm-1": 167, "symmetry": "Bu (⊥ b)", "relative_intensity": 5, "raman_active": false, "kinetic_energy": "Sr 85%"}, {"frequency_cm-1": 174, "symmetry": "Au (∥ b)", "relative_intensity": 3, "raman_active": false, "kinetic_energy": "Sr 91%"}, {"frequency_cm-1": 176, "symmetry": "Bg", "relative_intensity": null, "raman_active": true, "kinetic_energy": "Sr 86%"}, {"frequency_cm-1": 179, "symmetry": "Ag", "relative_intensity": null, "raman_active": true, "kinetic_energy": "Sr 96%"}, {"frequency_cm-1": 181, "symmetry": "Ag", "relative_intensity": null, "raman_active": true, "kinetic_energy": "Sr 95%"}, {"frequency_cm-1": 187, "symmetry": "Bu (⊥ b)", "relative_intensity": 30, "raman_active": false, "kinetic_energy": "Sr 43%, N 41%, Si 16%"}, {"frequency_cm-1": 188, "symmetry": "Bg", "relative_intensity": null, "raman_active": true, "kinetic_energy": "Sr 97%"}, {"frequency_cm-1": 198, "symmetry": "Au (∥ b)", "relative_intensity": 9, "raman_active": false, "kinetic_energy": "Sr 51%, N 32%, Si 16%"}, {"frequency_cm-1": 218, "symmetry": "Bu (⊥ b)", "relative_intensity": 0, "raman_active": false, "kinetic_energy": "Sr 64%, N 24%"}, {"frequency_cm-1": 224, "symmetry": "Au (∥ b)", "relative_intensity": 32, "raman_active": false, "kinetic_energy": "Sr 49%, N 32%, Si 18%"}, {"frequency_cm-1": 224, "symmetry": "Bg", "relative_intensity": null, "raman_active": true, "kinetic_energy": "N 70%, Sr 29%", "motion": "turns Si₂N₆ groups"}, {"frequency_cm-1": 227, "symmetry": "Ag", "relative_intensity": null, "raman_active": true, "kinetic_energy": "N 76%, Sr 19%", "motion": "turns Si₂N₆ groups"}, {"frequency_cm-1": 254, "symmetry": "Ag", "relative_intensity": null, "raman_active": true, "kinetic_energy": "N 74%, Si 21%", "motion": "turns Si₂N₆ groups"}, {"frequency_cm-1": 257, "symmetry": "Bu (⊥ b)", "relative_intensity": 50, "raman_active": false, "kinetic_energy": "Sr 46%, N 36%, Si 18%"}, {"frequency_cm-1": 264, "symmetry": "Bg", "relative_intensity": null, "raman_active": true, "kinetic_energy": "N 63%, Si 23%", "motion": "turns Si₂N₆ groups"}, {"frequency_cm-1": 276, "symmetry": "Au (∥ b)", "relative_intensity": 4, "raman_active": false, "kinetic_energy": "Si 48%, N 44%", "motion": "shifts Si₂N₆ groups"}, {"frequency_cm-1": 278, "symmetry": "Bg", "relative_intensity": null, "raman_active": true, "kinetic_energy": "N 68%, Si 19%", "motion": "turns Si₂N₆ groups"}, {"frequency_cm-1": 281, "symmetry": "Ag", "relative_intensity": null, "raman_active": true, "kinetic_energy": "N 66%, Si 22%", "motion": "turns Si₂N₆ groups"}, {"frequency_cm-1": 300, "symmetry": "Bu (⊥ b)", "relative_intensity": 14, "raman_active": false, "kinetic_energy": "N 90%", "motion": "bends Si₂N₆ groups"}, {"frequency_cm-1": 300, "symmetry": "Au (∥ b)", "relative_intensity": 2, "raman_active": false, "kinetic_energy": "N 87%", "motion": "bends Si₂N₆ groups"}, {"frequency_cm-1": 359, "symmetry": "Bu (⊥ b)", "relative_intensity": 0, "raman_active": false, "kinetic_energy": "N 98%", "motion": "bends Si₂N₆ groups"}, {"frequency_cm-1": 372, "symmetry": "Au (∥ b)", "relative_intensity": 0, "raman_active": false, "kinetic_energy": "N 98%", "motion": "bends Si₂N₆ groups"}, {"frequency_cm-1": 390, "symmetry": "Bg", "relative_intensity": null, "raman_active": true, "kinetic_energy": "N 96%", "motion": "bends Si₂N₆ groups"}, {"frequency_cm-1": 396, "symmetry": "Ag", "relative_intensity": null, "raman_active": true, "kinetic_energy": "N 78%, Si 21%", "motion": "bends Si₂N₆ groups"}, {"frequency_cm-1": 402, "symmetry": "Ag", "relative_intensity": null, "raman_active": true, "kinetic_energy": "N 98%", "motion": "bends Si₂N₆ groups"}, {"frequency_cm-1": 424, "symmetry": "Bu (⊥ b)", "relative_intensity": 7, "raman_active": false, "kinetic_energy": "N 91%", "motion": "bends Si₂N₆ groups"}, {"frequency_cm-1": 426, "symmetry": "Bg", "relative_intensity": null, "raman_active": true, "kinetic_energy": "N 66%, Si 30%", "motion": "bends Si₂N₆ groups"}, {"frequency_cm-1": 429, "symmetry": "Au (∥ b)", "relative_intensity": 8, "raman_active": false, "kinetic_energy": "N 94%", "motion": "bends Si₂N₆ groups"}, {"frequency_cm-1": 431, "symmetry": "Bg", "relative_intensity": null, "raman_active": true, "kinetic_energy": "N 60%, Si 36%", "motion": "bends Si₂N₆ groups"}, {"frequency_cm-1": 436, "symmetry": "Ag", "relative_intensity": null, "raman_active": true, "kinetic_energy": "N 54%, Si 44%", "motion": "bends Si₂N₆ groups"}, {"frequency_cm-1": 468, "symmetry": "Bu (⊥ b)", "relative_intensity": 22, "raman_active": false, "kinetic_energy": "N 86%", "motion": "bends Si₂N₆ groups"}, {"frequency_cm-1": 470, "symmetry": "Au (∥ b)", "relative_intensity": 3, "raman_active": false, "kinetic_energy": "N 94%", "motion": "bends Si₂N₆ groups"}, {"frequency_cm-1": 471, "symmetry": "Bg", "relative_intensity": null, "raman_active": true, "kinetic_energy": "Si 61%, N 38%", "motion": "bends Si₂N₆ groups"}, {"frequency_cm-1": 473, "symmetry": "Ag", "relative_intensity": null, "raman_active": true, "kinetic_energy": "Si 59%, N 40%", "motion": "bends Si₂N₆ groups"}, {"frequency_cm-1": 525, "symmetry": "Bu (⊥ b)", "relative_intensity": 10, "raman_active": false, "kinetic_energy": "N 72%, Si 27%", "motion": "bends Si₂N₆ groups"}, {"frequency_cm-1": 528, "symmetry": "Au (∥ b)", "relative_intensity": 0, "raman_active": false, "kinetic_energy": "N 72%, Si 27%", "motion": "bends Si₂N₆ groups"}, {"frequency_cm-1": 560, "symmetry": "Ag", "relative_intensity": null, "raman_active": true, "kinetic_energy": "N 60%, Si 40%", "motion": "stretches Si–Si"}, {"frequency_cm-1": 568, "symmetry": "Bg", "relative_intensity": null, "raman_active": true, "kinetic_energy": "N 66%, Si 34%", "motion": "stretches Si–Si"}, {"frequency_cm-1": 589, "symmetry": "Bg", "relative_intensity": null, "raman_active": true, "kinetic_energy": "N 98%", "motion": "stretches Si–N antisymmetrically"}, {"frequency_cm-1": 589, "symmetry": "Ag", "relative_intensity": null, "raman_active": true, "kinetic_energy": "N 97%", "motion": "stretches Si–N antisymmetrically"}, {"frequency_cm-1": 627, "symmetry": "Bu (⊥ b)", "relative_intensity": 16, "raman_active": false, "kinetic_energy": "N 53%, Si 47%", "motion": "stretches Si–N"}, {"frequency_cm-1": 632, "symmetry": "Au (∥ b)", "relative_intensity": 73, "raman_active": false, "kinetic_energy": "N 50%, Si 49%", "motion": "stretches Si–N"}, {"frequency_cm-1": 715, "symmetry": "Ag", "relative_intensity": null, "raman_active": true, "kinetic_energy": "N 87%", "motion": "stretches Si–N symmetrically"}, {"frequency_cm-1": 718, "symmetry": "Bg", "relative_intensity": null, "raman_active": true, "kinetic_energy": "N 88%", "motion": "stretches Si–N symmetrically"}, {"frequency_cm-1": 726, "symmetry": "Bu (⊥ b)", "relative_intensity": 75, "raman_active": false, "kinetic_energy": "N 75%, Si 25%", "motion": "stretches Si–N"}, {"frequency_cm-1": 730, "symmetry": "Au (∥ b)", "relative_intensity": 6, "raman_active": false, "kinetic_energy": "N 89%", "motion": "stretches Si–N"}, {"frequency_cm-1": 732, "symmetry": "Bu (⊥ b)", "relative_intensity": 41, "raman_active": false, "kinetic_energy": "N 65%, Si 35%", "motion": "stretches Si–N"}, {"frequency_cm-1": 753, "symmetry": "Bg", "relative_intensity": null, "raman_active": true, "kinetic_energy": "N 64%, Si 36%", "motion": "stretches Si–N"}, {"frequency_cm-1": 756, "symmetry": "Ag", "relative_intensity": null, "raman_active": true, "kinetic_energy": "N 68%, Si 32%", "motion": "stretches Si–N"}, {"frequency_cm-1": 786, "symmetry": "Au (∥ b)", "relative_intensity": 0, "raman_active": false, "kinetic_energy": "N 63%, Si 36%", "motion": "stretches Si–N"}, {"frequency_cm-1": 806, "symmetry": "Bu (⊥ b)", "relative_intensity": 100, "raman_active": false, "kinetic_energy": "N 71%, Si 29%", "motion": "stretches Si–N"}, {"frequency_cm-1": 834, "symmetry": "Bg", "relative_intensity": null, "raman_active": true, "kinetic_energy": "N 69%, Si 31%", "motion": "stretches Si–N"}, {"frequency_cm-1": 840, "symmetry": "Ag", "relative_intensity": null, "raman_active": true, "kinetic_energy": "N 69%, Si 31%", "motion": "stretches Si–N"}, {"frequency_cm-1": 841, "symmetry": "Au (∥ b)", "relative_intensity": 6, "raman_active": false, "kinetic_energy": "N 67%, Si 33%", "motion": "stretches Si–N"}]}, "ground_state": {"method": "r²SCAN", "program": "dft", "energy_above_hull_meV_per_atom": 0, "magnetic_order": "none"}, "notes_on_the_results": {"notes": ["The Born charges, as means over directions and each element's atoms, are 2.37 for Sr, 2.54 for Si and −2.83 for N. A line's dipole needn't follow from the mean Born charges, since their principal values run from 1.70 to 2.84 for Sr, from 1.51 to 3.28 for Si and from −3.76 to −2.20 for N.", "The remaining notes are on the crystal's structure and ground state.", "Learned potentials relaxed some other structures of this formula and put them higher, and DFT didn't calculate them, so one may still be lower."]}, "run_times": {"this_property": ["r²SCAN DFPT Γ-point phonons, permittivity and Born charges with their ground state (26 atoms, 36 k-points, further k-points of its own for the field's response): 47 s on 16 vCPUs (AMD EPYC)."]}}